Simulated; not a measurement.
{"formula": "Na5Al3F14", "space_group": "P4/mnc", "property": "relaxed structure and ground state", "method": {"name": "vdW-DF3-opt2", "program": "VASP 6.6.1", "in_general": "The crystal is relaxed with density functional theory in VASP, a plane-wave PAW code, using vdW-DF3-opt2, a nonlocal van der Waals functional, with spin. DFT starts from a learned potential's guess (PET-MAD or PET-OMat) where that lies near the starting structure, and from the starting structure too where the guess goes far. A few collinear magnetic orders are tried wherever a moment survives, and the relaxation keeps the starting symmetry unless such an order lowers it. All this is at 0 K, for perfectly ordered crystals, without zero-point energy, spin–orbit coupling or a Hubbard U. VASP gives the energies, forces and stresses, and our own optimiser moves the atoms and the cell, with the stress corrected for the finite cutoff."}, "values": {"volume_Å3_per_atom": 11.62, "density_g_per_cm3": 3.0, "formation_energy_eV_per_atom": -3.388, "band_gap_eV": 6.67, "least_direct_gap_eV": 6.69, "magnetic_order": "none"}, "structure": {"cell": {"a": 7.001, "c": 10.428}, "sites": [["Na", "2a", 0, 0, 0], ["Na", "8g", 0.2204, 0.7204, 0.25], ["Al", "2b", 0, 0, 0.5], ["Al", "4c", 0, 0.5, 0], ["F", "4e", 0, 0, 0.3267], ["F", "8h", 0.2522, 0.5739, 0], ["F", "16i", 0.0407, 0.3192, 0.121]], "relaxed_in": "vdW-DF3-opt2", "starting_structure": "a measured one from the Crystallography Open Database", "before_relaxation": {"space_group": "P4/mnc", "cell": {"a": 7.014, "c": 10.402}, "sites": [["Na", "2a", 0, 0, 0], ["Na", "8g", 0.2232, 0.7232, 0.25], ["Al", "2b", 0, 0, 0.5], ["Al", "4c", 0, 0.5, 0], ["F", "4e", 0, 0, 0.3289], ["F", "8h", 0.2523, 0.5642, 0], ["F", "16i", 0.0364, 0.3206, 0.1198]]}}, "measured": ["Measured at an unlisted temperature: a = 7.014 Å and c = 10.402 Å (Jacoboni et al., Journal of Solid State Chemistry, 1981; COD 9012139). The relaxed volume is 0.1% smaller. In the measured cell, the relaxed fractional coordinates put every atom within 0.07 Å of its measured place."], "notes_on_the_results": {"notes": ["Relaxed Na₅Al₃F₁₄: space group P4/mnc, 44 atoms in the primitive cell, 11.62 Å³ per atom, 3.00 g/cm³", "Neighbours: Na1 has 8 F at 2.58 Å [distorted NaF₈ cube]. Na2 has 8 F (4 at 2.26 to 2.29 and 4 at 2.62 to 2.81 Å) [2 more F at 3.36 Å]. Al1 and Al2 have 6 F at 1.81 to 1.84 Å [AlF₆ octahedron]. F1 has 1 Al at 1.81 Å and 4 Na at 2.62 Å. F2 has 2 Al at 1.81 and 1.84 Å (147° apart) and 2 Na at 2.81 Å. F3 has 1 Al at 1.81 Å and 3 Na (1 at 2.26, 1 at 2.29 and 1 at 2.58 Å). The shortest Na–Al distance is 3.40 Å, Al–Al 3.50 Å and Na–Na 3.53 Å.", "Formation energy: −3.388 eV per atom, from bcc Na (space group Im-3m), fcc Al (space group Fm-3m) and F₂ molecules.", "Magnetism: no moments survive from a start with parallel spins.", "Band gap (vdW-DF3-opt2): 6.67 eV, indirect, from M to Γ. The least direct gap is 6.69 eV, at Γ."]}, "run_times": {"this_calculation": ["The learned potential PET-MAD, first guess at the structure, which DFT may not use (44 atoms): 10 s on 4 vCPUs (Intel Xeon).", "VASP, vdW-DF3-opt2 single point, 2 runs (44 atoms): 2.1 min (36 k-points) and 2.6 min (18 k-points, spin-polarised, light settings) on 32 vCPUs (AMD EPYC).", "The learned potential PET-OMat, finite-difference Hessian to precondition DFT's relaxation (44 atoms): 12 s on 4 vCPUs (Intel Xeon).", "VASP, vdW-DF3-opt2 relaxation (44 atoms, 18 k-points, 3 steps): 4.5 min on 32 vCPUs (Intel Xeon).", "VASP, vdW-DF3-opt2 single point with band energies (44 atoms, 36 k-points, bands at 50 k-points): 5.9 min on 32 vCPUs (AMD EPYC).", "Together these used 8.1 vCPU-hours."]}}